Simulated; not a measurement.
{"formula": "Ba3MgTiWO9", "space_group": "P6_3mc", "property": "effective masses", "method": {"name": "r²SCAN without spin–orbit coupling or phonons, as the bare bands' conductivity masses, averaged over each edge's carriers at 300 K", "program": "The DFT code and BoltzTraP2 26.3.1", "known_error": "We have no test on bands as narrow as its holes', whose masses depend strongly on the functional, and whose real carriers often hop as small polarons, while in our tests the electrons' masses of 12 semiconductors were 8% off HSE06's."}, "notes": ["A carrier's mass is the harmonic mean over directions.", "The distance to the next band is the least at one k-point, among the states within 0.1 eV of the edge.", "A density-of-states mass gives the effective density of states at 300 K, and can lie under the conductivity mass where a band isn't parabolic.", "Spin–orbit coupling on its heavy atoms can change the masses markedly.", "The remaining notes are on the crystal's structure and ground state.", "In a wide-gap oxide of Ti, V, Nb, Ta, Mo or W, the gap in r²SCAN is typically 0 to 15% below the measured edge of absorption, by our tests."], "structure": {"cell": {"a": 5.801, "c": 14.18}, "sites": [["Ba", "2a", 0, 0, 0], ["Ba", "2b", "1/3", "2/3", 0.146], ["Ba", "2b", "1/3", "2/3", 0.8379], ["Mg", "2a", 0, 0, 0.243], ["Ti", "2b", "1/3", "2/3", 0.6019], ["W", "2b", "1/3", "2/3", 0.4003], ["O", "6c", 0.1711, 0.8289, 0.6611], ["O", "6c", 0.1737, 0.8263, 0.331], ["O", "6c", 0.4825, 0.5175, 0.4907]], "relaxed_in": "r²SCAN", "starting_structure": "a calculated one from the Materials Project"}, "values": {"electron_mass_mₑ": 1.7, "electron_masses_by_direction_mₑ": {"in the ab plane": 1.8, "along c": 1.5}, "electron_density_of_states_mass_mₑ": 1.5, "effective_density_of_conduction_states_at_300_K_per_cm3": 4.6e+19, "conduction_bottom_at": "Γ", "distance_to_the_next_conduction_band_eV": 0.1, "hole_mass_mₑ": 3.3, "hole_masses_by_direction_mₑ": {"in the ab plane": 3.2, "along c": 3.6}, "hole_density_of_states_mass_mₑ": 3.1, "effective_density_of_valence_states_at_300_K_per_cm3": 1.4e+20, "valence_top_at": "Γ", "distance_to_the_next_valence_band_eV": 0.0}, "ground_state": {"method": "r²SCAN", "program": "dft", "energy_above_hull_meV_per_atom": 10, "magnetic_order": "none"}, "run_times": {"this_property": ["r²SCAN single point with band energies, 6 runs (30 atoms, 32 k-points): from 16 s (bands at 16 k-points) to 98 s (bands at 320 k-points) on 16 vCPUs (AMD EPYC), summing to 4.5 min.", "BoltzTraP2, band interpolation and Boltzmann transport (30 atoms, 15 bands, 147 irreducible k-points): 11 s on 4 vCPUs (Intel Xeon).", "Together these used 74 vCPU-minutes."]}}